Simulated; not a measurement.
{"formula": "La9InSn2", "space_group": "P4/mmm", "property": "orbital make-up of the electronic states", "method": {"name": "r²SCAN, with Löwdin's projections of the states", "program": "our DFT code", "known_error": "In our tests on 61 crystals, our DFT code and VASP agreed within 0.05 eV on a centre and 1 point on a share nine times in ten, but another choice of orbitals often changes a share by 10 to 60% of itself, and typically moves a centre by 0.1 eV, or by 0.3 for an early metal's d and 0.7 for a metal's p."}, "notes": ["Our DFT code projects the states on free atoms' orbitals, made orthogonal by Löwdin's method, and our own script averages over energy, so counts and shares are approximate.", "A shell's centre is the mean energy of the middle 80% of its filled states, over all its element's atoms, and its marks are the means around their 10% and 90% points. Its count includes its share of the bonds, so a formally empty shell has one too.", "Energies are from the Fermi level, and states are counted down to −12 eV, or −17 for La 5d, In 5s, In 5p, Sn 5s and Sn 5p. A shell may have gaps between its marks, so its centre is a mean and needn't be a level. Weight in a distant band can pull a mark far out, and the centre too.", "Densities of states are of both spins, and are converged to about 5%, except beside narrow peaks and in dips. Those at the Fermi level are averaged over about 0.1 eV, so beside a steep edge they take in its tail.", "The rest of the states lies in shells that aren't named, such as most elements' outer s, or in no orbital, as between the atoms. Most metals' empty p shells aren't projected on, so their neighbours' counts and shares take in part of that weight.", "The d shell of La is wide enough to take in part of the neighbours' states, so its weight in the filled states and at the Fermi level can be too high.", "The f shell of La is empty in the free atom, so its count is mixed in from other states, and its weight in the filled states and at the Fermi level depends much on the projection.", "These states are calculated without spin–orbit coupling, which would split In 5p and Sn 5p."], "caution": "The crystal's structure or ground state is in some doubt; see the notes after the results.", "structure": {"cell": {"a": 5.066, "c": 15.148}, "sites": [["La", "1a", 0, 0, 0], ["La", "2e", 0, 0.5, 0.5], ["La", "2g", 0, 0, 0.3341], ["La", "4i", 0, 0.5, 0.1686], ["In", "1c", 0.5, 0.5, 0], ["Sn", "2h", 0.5, 0.5, 0.3335]], "relaxed_in": "r²SCAN", "starting_structure": "a calculated one from the Alexandria database"}, "values": {"filled_shells": {"La 5d": {"electrons_per_atom": 2.3, "centre_eV": -1.17, "lower_mark_eV": -3.5, "upper_mark_eV": -0.2}, "La 4f": {"electrons_per_atom": 0.1, "centre_eV": -0.85, "lower_mark_eV": -2.3, "upper_mark_eV": -0.1}, "In 5s": {"electrons_per_atom": 1.2, "centre_eV": -5.2, "lower_mark_eV": -5.4, "upper_mark_eV": -4.5}, "In 5p": {"electrons_per_atom": 2.2, "centre_eV": -1.16, "lower_mark_eV": -2.1, "upper_mark_eV": -0.4}, "Sn 5s": {"electrons_per_atom": 1.3, "centre_eV": -7.1, "lower_mark_eV": -7.3, "upper_mark_eV": -6.7}, "Sn 5p": {"electrons_per_atom": 2.9, "centre_eV": -1.88, "lower_mark_eV": -2.6, "upper_mark_eV": -1.0}}, "states_at_the_fermi_level_per_eV_per_atom": 1.15, "mean_states_per_eV_per_atom_in_ranges_from_the_fermi_level": {"−1.5 to 0 eV": 1.03, "−0.3 to 0 eV": 1.13, "0 to 0.3 eV": 1.18, "0 to 1.5 eV": 1.37}, "shares_at_the_fermi_level_percent": {"La 5d": 79, "La 4f": 8, "Sn 5p": 3, "In 5p": 2, "the rest": 7}, "states_at_the_fermi_level_per_eV_per_atom_of_its_element": {"La 5d": 1.22, "La 4f": 0.13, "In 5s": 0.013, "In 5p": 0.3, "Sn 5s": 0.01, "Sn 5p": 0.21}}, "ground_state": {"method": "r²SCAN", "program": "our DFT code", "energy_above_hull_meV_per_atom": 0, "magnetic_order": "ferromagnetic", "kind_of_order_is_decided_in_this_method": false}, "notes_on_the_results": {"notes": ["Within 1.5 eV of the Fermi level the density of states, per eV and atom and averaged over about 0.1 eV, is highest (1.87) at +1.00 eV. Within 1.5 eV of the Fermi level it is lowest (0.82) at −0.60 eV.", "The remaining notes are on the crystal's structure and ground state.", "The magnetic order is undecided, since the lowest states are too close to rank with confidence. DFT often gives a metal weak moments that the real one lacks, so this one's may not be real."]}, "run_times": {"this_property": ["Our DFT code, r²SCAN single point with density of states (12 atoms, 147 k-points, 845-point k-mesh for the density of states, spin-polarised): 73 s on 16 vCPUs (AMD EPYC)."]}}